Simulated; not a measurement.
{"material": "amorphous SiO₂/largely crystalline HfO₂ with an oxide layer of 75% B and 25% Sn", "family": "dipole layers between amorphous silica and largely crystalline hafnia", "design": {"dopant": "Sn", "codopant": "B", "share": 75}, "added_cations_1e14_per_cm2": {"B": 5.44, "Sn": 1.81}, "method": "Learned potentials made this structure. NEP89 quenched the two films, and PET-MAD relaxed them, and then, with every mass set to 25 u, melted the middle of the stack at 5000 K, held it at 3200 K for 4.5 ps, cooled it to 1400 K in 9 ps and then to 100 K, and relaxed it. r²SCAN at 500 eV (PAW, Γ point, dipole correction) then relaxed it for up to 12 steps, towards 0.12 eV/Å. Atoms tagged 0 stayed where the potentials put them, and those tagged 2 moved as one body. The undoped stacks' and crystalline oxides' values were calculated beforehand in the DFT code, with the same PAW files. A threshold shift is the vacuum step of a blank, which is the same stack with a layer of HfO₂, less this stack's.", "check_against_measurements": "This method missed its check: for six elements, differences between mean shifts were 0.32 V off, where 0.25 was allowed and predicting no change gives 0.44. That supports a large change's direction, and not its size. The other quantities are unchecked. No measured shift was compared for B. No measured shift was compared for Sn.", "limits": "There is no silicon channel, gate metal or fixed charge, and the layer was put at the interface by hand. The potentials have no explicit long-range electrostatics. PET-MAD's energies favour large dipoles more than r²SCAN's do, so it probably exaggerates differences between layers. The slab's free faces can set its gap. The melt's height is fixed by an assumed volume for each oxide, which the added thickness mostly repeats.", "note": "This is one small glass. Its step scatters from glass to glass by 0.6 to 1.2 V, depending on the layer, so only the mean of many is a prediction. A state's shares are as the DFT code divides it among the atoms, and another division would give other shares.", "zero_of_the_shifts": "The blank only adds HfO₂ to HfO₂, which should shift nothing, yet its vacuum step lies 0.26 ± 0.05 V from that of the stack with no layer, for an unknown cause. So the zero of these shifts is unsure by about that much, and those from the blank were mostly more negative than the measured ones. This layer's mean shift is negative from the blank and positive from the stack with no layer, so the calculation doesn't show which way it moves a threshold.", "threshold_shift_of_all_cells_V": {"mean": -0.013, "standard_error": 0.08, "cells": 111, "mean_from_the_stack_with_no_layer": 0.24}, "r2SCAN": {"vacuum_step_hafnia_less_silica_eV": -3.003, "slab_gap_eV": 2.923, "highest_filled_state_shares": {"Si": 0.01, "O": 0.95, "Hf": 0.02, "B": 0.02, "Sn": 0.01}, "lowest_empty_state_shares": {"Si": 0.0, "O": 0.39, "Hf": 0.59, "B": 0.0, "Sn": 0.01}, "threshold_shift_V": 0.981, "largest_force_left_eV_per_angstrom": 0.084, "dopants": {"B": {"effective_coordination_number": 2.93, "oxygen_bond_angstrom": 1.37, "share_of_its_oxygens_on_Si": 0.17, "share_of_its_oxygens_on_Hf": 0.67}, "Sn": {"effective_coordination_number": 4.56, "oxygen_bond_angstrom": 2.014, "share_of_its_oxygens_on_Si": 0.3, "share_of_its_oxygens_on_Hf": 0.4}}, "Si_O_Si_bridges": 43, "oxygens_on_one_Si": 10, "O_O_bonds": 0}, "structure_from_the_learned_potentials": {"cell_angstrom": [10.5, 10.5, 29.0], "elements": "Si O Si O Si O Si Si O O O Si O Si O O O Si O O O O Si O Si O O O O Si O O O O O O Si Si Si Si Si O O O O O Si O O O O O O O O O Si O O O Si Si O O O Si O Si O O Si Si O O Hf Hf O O Hf O Hf O O O O Hf Hf O Hf O Hf O O Hf O O O O O Hf O Hf O O O O Hf O O O O Hf O O Hf O O Hf Hf O O Hf O Hf Hf O Hf O O O Hf O O O Hf O O O O O O Hf Hf O O B O O O O O B Sn O O Sn B B O B O B O O O", "tags": "010100001111110111111101100110010010111010000111100000100001010011010010121221122121122112221112211121211111221211112211122212121221221222121222111111111111111111111", "positions_angstrom": [[3.743, 9.258, 7.373], [3.435, 2.188, 10.963], [0.996, 9.025, 6.531], [0.196, 3.433, 12.353], [5.669, 6.847, 7.539], [3.729, 0.395, 7.586], [1.188, 6.043, 6.212], [9.689, 3.949, 5.98], [9.569, 8.706, 12.362], [9.242, 4.354, 15.109], [7.248, 4.898, 10.311], [8.678, 1.281, 9.469], [1.466, 9.122, 10.696], [0.562, 4.763, 11.505], [6.398, 7.084, 8.964], [8.505, 6.516, 13.615], [3.618, 0.052, 12.031], [8.098, 5.002, 14.117], [0.254, 4.436, 9.942], [8.761, 10.447, 10.409], [1.691, 7.819, 13.373], [2.1, 5.11, 11.802], [3.985, 4.706, 6.333], [7.436, 10.245, 19.362], [3.059, 5.958, 10.79], [5.349, 4.508, 5.408], [6.988, 3.467, 7.241], [8.481, 2.552, 10.529], [2.196, 1.779, 12.934], [10.188, 5.199, 8.646], [9.614, 4.097, 7.608], [0.122, 0.711, 11.955], [8.946, 6.193, 8.931], [3.477, 3.138, 6.572], [10.185, 6.085, 11.812], [4.702, 2.614, 8.653], [7.378, 3.579, 11.227], [9.066, 7.165, 12.239], [4.505, 3.152, 10.204], [4.295, 1.884, 7.269], [8.848, 0.921, 14.523], [2.595, 9.152, 6.224], [4.532, 5.652, 7.584], [8.241, 4.316, 5.275], [0.747, 9.041, 8.142], [4.012, 4.734, 10.197], [9.973, 4.45, 16.587], [7.909, 7.281, 11.105], [6.823, 5.281, 15.074], [8.18, 1.117, 6.237], [0.695, 7.567, 5.865], [9.844, 1.242, 8.246], [0.072, 10.287, 6.043], [0.232, 5.026, 5.394], [1.963, 6.756, 9.826], [2.716, 5.594, 5.808], [6.854, 4.629, 6.09], [5.634, 1.477, 6.457], [7.288, 1.22, 8.648], [8.329, 0.357, 13.095], [9.772, 1.103, 6.595], [9.315, 10.247, 11.918], [5.046, 8.304, 7.036], [3.22, 8.6, 8.766], [5.879, 2.961, 11.083], [7.596, 6.38, 9.809], [6.85, 6.189, 6.6], [1.734, 8.333, 9.328], [0.929, 5.877, 7.823], [10.278, 2.436, 5.797], [0.584, 1.956, 12.89], [7.044, 1.832, 7.152], [1.665, 1.353, 19.403], [2.975, 3.036, 21.712], [0.833, 9.54, 16.046], [1.726, 6.528, 23.298], [5.829, 4.782, 23.722], [6.926, 5.472, 18.34], [0.111, 1.408, 18.166], [0.58, 4.778, 23.725], [1.727, 3.03, 23.298], [2.042, 10.215, 14.739], [8.224, 3.029, 21.713], [9.509, 1.516, 20.007], [7.937, 1.352, 17.563], [9.638, 8.278, 22.194], [6.976, 3.03, 23.299], [3.362, 3.002, 15.17], [8.382, 3.061, 19.528], [0.582, 8.278, 23.719], [4.389, 8.282, 22.194], [5.503, 10.032, 21.909], [1.384, 4.399, 19.815], [2.948, 4.678, 16.091], [2.351, 9.052, 17.48], [0.581, 1.28, 23.721], [8.223, 6.533, 21.712], [4.221, 1.43, 20.067], [9.126, 4.805, 20.08], [3.098, 10.229, 19.266], [3.022, 4.783, 23.671], [5.721, 0.842, 18.519], [0.252, 6.526, 21.909], [3.867, 7.184, 11.506], [4.922, 9.625, 19.27], [2.464, 6.583, 17.956], [8.225, 9.713, 17.394], [0.104, 7.106, 19.373], [0.254, 3.03, 21.908], [2.973, 10.029, 21.711], [5.548, 8.155, 15.626], [9.639, 4.778, 22.195], [3.472, 3.523, 17.854], [4.318, 4.586, 20.038], [3.213, 1.103, 15.665], [6.044, 2.547, 16.883], [8.273, 1.284, 23.67], [1.725, 10.028, 23.296], [8.761, 6.52, 19.008], [2.676, 8.211, 19.594], [9.61, 3.208, 17.719], [9.639, 1.281, 22.195], [5.831, 1.28, 23.724], [6.975, 6.531, 23.297], [2.793, 3.059, 19.653], [3.023, 8.28, 23.669], [1.744, 6.298, 19.872], [3.023, 1.282, 23.664], [7.795, 7.785, 17.492], [8.27, 4.781, 23.667], [4.389, 4.781, 22.195], [1.34, 1.116, 16.689], [8.274, 8.281, 23.671], [8.223, 10.032, 21.713], [5.369, 4.174, 18.326], [5.502, 3.031, 21.91], [2.974, 6.531, 21.712], [5.832, 8.283, 23.721], [4.716, 10.36, 15.128], [0.25, 10.029, 21.909], [10.159, 9.964, 17.939], [4.391, 1.28, 22.193], [6.977, 10.03, 23.3], [5.502, 6.532, 21.907], [8.705, 8.443, 20.144], [8.052, 9.587, 20.342], [9.209, 10.151, 15.549], [6.455, 2.696, 19.373], [6.282, 10.079, 16.848], [3.881, 0.799, 17.6], [2.593, 6.164, 14.843], [2.524, 7.906, 18.204], [6.415, 6.58, 16.496], [0.844, 7.657, 15.531], [10.247, 1.73, 14.284], [2.794, 8.771, 12.132], [3.084, 1.315, 11.962], [7.219, 1.975, 16.506], [7.78, 4.04, 12.781], [1.747, 7.183, 14.589], [4.774, 5.488, 16.854], [5.47, 9.504, 15.827], [1.047, 4.303, 16.439], [7.696, 1.836, 15.227], [9.445, 5.758, 17.33]]}, "structure_after_r2SCAN": {"cell_angstrom": [10.5, 10.5, 29.0], "elements": "Si O Si O Si O Si Si O O O Si O Si O O O Si O O O O Si O Si O O O O Si O O O O O O Si Si Si Si Si O O O O O Si O O O O O O O O O Si O O O Si Si O O O Si O Si O O Si Si O O Hf Hf O O Hf O Hf O O O O Hf Hf O Hf O Hf O O Hf O O O O O Hf O Hf O O O O Hf O O O O Hf O O Hf O O Hf Hf O O Hf O Hf Hf O Hf O O O Hf O O O Hf O O O O O O Hf Hf O O B O O O O O B Sn O O Sn B B O B O B O O O", "tags": "010100001111110111111101100110010010111010000111100000100001010011010010121221122121122112221112211121211111221211112211122212121221221222121222111111111111111111111", "positions_angstrom": [[3.743, 9.258, 7.373], [3.37, 2.26, 10.958], [0.996, 9.025, 6.531], [0.218, 3.377, 12.294], [5.669, 6.847, 7.539], [3.729, 0.395, 7.586], [1.188, 6.043, 6.212], [9.689, 3.949, 5.98], [9.567, 8.638, 12.27], [9.273, 4.2, 14.842], [7.23, 4.81, 10.155], [8.683, 1.23, 9.425], [1.448, 9.164, 10.697], [0.57, 4.716, 11.45], [6.398, 7.084, 8.964], [8.488, 6.48, 13.594], [3.61, 0.045, 11.891], [8.108, 4.914, 13.94], [0.265, 4.385, 9.901], [8.757, 10.318, 10.242], [1.492, 7.476, 13.044], [2.097, 5.063, 11.754], [3.985, 4.706, 6.333], [7.313, 10.083, 19.019], [3.057, 6.009, 10.824], [5.349, 4.508, 5.408], [6.988, 3.467, 7.241], [8.496, 2.468, 10.512], [2.145, 1.632, 12.905], [10.188, 5.199, 8.646], [9.614, 4.097, 7.608], [0.076, 0.67, 11.78], [8.946, 6.193, 8.931], [3.477, 3.138, 6.572], [10.118, 5.976, 11.768], [4.702, 2.614, 8.653], [7.363, 3.516, 11.099], [9.047, 7.096, 12.194], [4.482, 3.188, 10.186], [4.295, 1.884, 7.269], [8.762, 0.803, 14.268], [2.595, 9.152, 6.224], [4.532, 5.652, 7.584], [8.241, 4.316, 5.275], [0.747, 9.041, 8.142], [4.043, 4.788, 10.221], [9.977, 4.222, 16.311], [7.845, 7.174, 11.118], [6.814, 5.069, 14.894], [8.18, 1.117, 6.237], [0.695, 7.567, 5.865], [9.844, 1.242, 8.246], [0.072, 10.287, 6.043], [0.232, 5.026, 5.394], [1.951, 6.78, 9.846], [2.716, 5.594, 5.808], [6.854, 4.629, 6.09], [5.634, 1.477, 6.457], [7.288, 1.22, 8.648], [8.256, 0.276, 12.841], [9.772, 1.103, 6.595], [9.307, 10.148, 11.736], [5.046, 8.304, 7.036], [3.22, 8.6, 8.766], [5.856, 2.92, 11.045], [7.576, 6.329, 9.774], [6.85, 6.189, 6.6], [1.739, 8.358, 9.343], [0.929, 5.877, 7.823], [10.278, 2.436, 5.797], [0.538, 1.877, 12.749], [7.044, 1.832, 7.152], [1.615, 1.12, 18.962], [2.849, 2.78, 21.331], [0.718, 9.289, 15.64], [1.6, 6.272, 22.917], [5.703, 4.526, 23.341], [6.838, 5.345, 18.023], [0.082, 1.193, 17.742], [0.454, 4.523, 23.344], [1.601, 2.774, 22.917], [2.008, 9.805, 14.249], [8.098, 2.773, 21.331], [9.453, 1.263, 19.614], [7.801, 1.189, 17.269], [9.512, 8.022, 21.813], [6.85, 2.774, 22.918], [3.405, 2.803, 14.885], [8.292, 2.784, 19.146], [0.456, 8.023, 23.338], [4.263, 8.026, 21.813], [5.377, 9.776, 21.528], [1.29, 4.166, 19.428], [2.903, 4.46, 15.783], [2.236, 8.785, 17.064], [0.455, 1.024, 23.34], [8.097, 6.277, 21.331], [4.124, 1.176, 19.679], [9.017, 4.544, 19.699], [3.024, 9.975, 18.793], [2.896, 4.528, 23.289], [5.612, 0.677, 18.131], [0.126, 6.271, 21.528], [3.81, 7.244, 11.587], [4.845, 9.412, 18.828], [2.313, 6.312, 17.547], [8.141, 9.521, 17.09], [0.021, 6.946, 19.098], [0.128, 2.774, 21.527], [2.847, 9.774, 21.33], [5.439, 7.97, 15.294], [9.513, 4.522, 21.814], [3.454, 3.309, 17.526], [4.2, 4.384, 19.697], [3.135, 0.893, 15.186], [5.954, 2.433, 16.56], [8.147, 1.028, 23.289], [1.599, 9.773, 22.914], [8.688, 6.296, 18.667], [2.663, 7.938, 19.159], [9.517, 2.969, 17.366], [9.513, 1.025, 21.813], [5.705, 1.024, 23.343], [6.849, 6.275, 22.916], [2.713, 2.837, 19.276], [2.897, 8.024, 23.288], [1.648, 6.066, 19.497], [2.897, 1.026, 23.282], [7.758, 7.593, 17.098], [8.144, 4.526, 23.286], [4.263, 4.526, 21.814], [1.297, 0.817, 16.227], [8.148, 8.025, 23.289], [8.097, 9.776, 21.332], [5.308, 4.015, 18.002], [5.376, 2.775, 21.529], [2.848, 6.275, 21.331], [5.706, 8.027, 23.34], [4.659, 10.162, 14.731], [0.124, 9.773, 21.527], [10.096, 9.766, 17.574], [4.265, 1.024, 21.812], [6.851, 9.775, 22.918], [5.376, 6.276, 21.526], [8.529, 8.209, 19.742], [7.909, 9.365, 19.966], [9.097, 10.001, 15.252], [6.344, 2.522, 19.048], [6.234, 9.916, 16.452], [3.799, 0.577, 17.155], [2.384, 5.897, 14.577], [2.429, 7.634, 17.78], [6.314, 6.435, 16.181], [0.641, 7.416, 15.215], [10.177, 1.594, 14.12], [2.662, 8.816, 12.241], [3.071, 1.288, 11.866], [7.124, 1.846, 16.205], [7.8, 4.007, 12.613], [1.534, 6.899, 14.267], [4.676, 5.356, 16.556], [5.409, 9.323, 15.46], [1.04, 3.942, 16.219], [7.618, 1.73, 14.945], [9.483, 5.538, 17.063]]}, "run_times": ["melt and quench of 2 cells with the learned potential PET-MAD, 64 runs (165 atoms): 3,891 to 7,274 s each on 4 vCPUs (AMD EPYC).", "r²SCAN relaxation, 127 runs (165 atoms): 132 to 909 s each on 16 vCPUs (AMD EPYC, Intel Xeon).", "HSE06 single point, 4 runs (165 atoms): 714 to 772 s each on 16 vCPUs (Intel Xeon)."]}